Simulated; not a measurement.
{"formula": "SrHg2F8", "space_group": "I422", "property": "band gap", "method": {"name": "HSE06, without phonons or spin–orbit coupling, but for the values that name the coupling", "program": "dft", "known_error": "We have no test on such magnets, and in our tests on 44 magnetic insulators of 3d metals HSE06 missed the measured gap by 0.7 eV on average."}, "notes": ["Whether the gap is direct is judged in the zone of the magnetic cell, which is twice as large as the crystal's primitive cell and folds its bands.", "That is with the moments along c, and is only an estimate, since a magnet's band edges may be other states in the two methods.", "The remaining notes are on the crystal's structure and ground state.", "r²SCAN can choose the wrong magnetic order, or give one to a crystal that really has none."], "values": {"band_gap_eV": 2.35, "gap_type": "indirect, but nearly direct", "least_direct_gap_eV": 2.37, "band_gap_with_spin_orbit_eV": 2.27, "sizes_of_the_largest_moments_within_atomic_spheres_μB": {"Hg": 0.36, "F": 0.17}}, "structure": {"cell": {"a": 5.618, "c": 11.589}, "sites": [["Sr", "2a", 0, 0, 0], ["Hg", "4d", 0, 0.5, 0.25], ["F", "16k", 0.1856, 0.2992, 0.8678]], "relaxed_in": "r²SCAN", "starting_structure": "a calculated one from the Alexandria database"}, "ground_state": {"method": "r²SCAN", "program": "dft", "energy_above_hull_meV_per_atom": 16, "band_gap_eV": 1.04, "band_gap_with_spin_orbit_eV": 0.96, "magnetic_order": "antiferromagnetic"}, "notes_on_the_results": {"notes": ["The gap with spin–orbit coupling is HSE06's, less the 0.08 eV that the coupling takes from the gap in r²SCAN on this structure."]}, "run_times": {"this_property": ["HSE06 single point with band energies (22 atoms, 18 k-points, bands at 6 k-points, spin-polarised): 57 s on 16 vCPUs (AMD EPYC)."]}}